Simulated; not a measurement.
{"formula": "K2Sr2TeO6", "space_group": "C2/m", "property": "orbital make-up of the electronic states", "method": {"name": "r²SCAN, with Löwdin's projections of the states", "program": "our DFT code", "known_error": "In our tests on 61 crystals, our DFT code and VASP agreed within 0.05 eV on a centre and 1 point on a share nine times in ten, but another choice of orbitals often changes a share by 10 to 60% of itself, and typically moves a centre by 0.1 eV, or by 0.3 for an early metal's d and 0.7 for a metal's p."}, "notes": ["Our DFT code projects the states on free atoms' orbitals, made orthogonal by Löwdin's method, and our own script averages over energy, so counts and shares are approximate.", "A shell's centre is the mean energy of the middle 80% of its filled states, over all its element's atoms, and its marks are the means around their 10% and 90% points. Its count includes its share of the bonds, so a formally empty shell has one too.", "What a shell has below the lowest energy that is counted, as in the 2s bands of N, O and F, is left out, so its count can be short.", "Energies are from the valence-band top, and states are counted down to −12 eV, or −17 for K 3p and Te 5s. A shell may have gaps between its marks, so its centre is a mean and needn't be a level. Weight in a distant band can pull a mark far out, and the centre too.", "The shares of the highest filled and the lowest empty state are means over any states that are degenerate with them. Those within 0.3 eV can differ, since a flatter band nearby can outweigh that state.", "The empty d shell of Sr is projected on for the shares, and not for the counts.", "The d shell of Sr is wide enough to take in part of the neighbours' states, so its weight in the filled states can be too high.", "These states are calculated without spin–orbit coupling, which would split Te 5p.", "The remaining notes are on the crystal's structure and ground state.", "The gap in r²SCAN is typically 20 to 30% too narrow, by our tests."], "caution": "Some of these results are doubtful; see the notes after them.", "structure": {"cell": {"a": 6.191, "b": 10.332, "c": 6.528, "beta": 106.25}, "sites": [["K", "4g", 0, 0.1625, 0], ["Sr", "4h", 0, 0.3378, 0.5], ["Te", "2c", 0, 0, 0.5], ["O", "4i", 0.2038, 0, 0.3191], ["O", "8j", 0.1842, 0.1369, 0.6732]], "relaxed_in": "r²SCAN", "starting_structure": "a calculated one from the Alexandria database"}, "values": {"filled_shells": {"K 3p": {"electrons_per_atom": 6.0, "centre_eV": -12.48, "lower_mark_eV": -12.7, "upper_mark_eV": -12.3}, "Te 5s": {"electrons_per_atom": 0.7, "centre_eV": -8.48, "lower_mark_eV": -10.0, "upper_mark_eV": -8.4}, "Te 5p": {"electrons_per_atom": 1.3, "centre_eV": -4.43, "lower_mark_eV": -4.5, "upper_mark_eV": -4.3}, "O 2p": {"electrons_per_atom": 5.2, "centre_eV": -1.5, "lower_mark_eV": -4.2, "upper_mark_eV": -0.3}}, "shares_within_0.3_eV_of_the_valence_band_top_percent": {"O 2p": 96, "Sr 4d": 2, "the rest": 2}, "shares_within_0.3_eV_of_the_conduction_band_bottom_percent": {"O 2p": 18, "Sr 4d": 12, "Te 5s": 11, "the rest": 59}, "shares_of_the_highest_filled_state_percent": {"O 2p": 98, "the rest": 2}, "shares_of_the_lowest_empty_state_percent": {"O 2p": 15, "Sr 4d": 11, "Te 5s": 10, "the rest": 64}}, "ground_state": {"method": "r²SCAN", "program": "our DFT code", "energy_above_hull_meV_per_atom": 43, "magnetic_order": "none"}, "notes_on_the_results": {"notes": ["The highest energy at which K 3p holds most of the states is −12.25 eV, and the next band begins 3.65 eV above that.", "The rest of the states lies in shells that aren't named, such as most elements' outer s, or in no orbital, as between the atoms. At the conduction-band bottom it is so large that the named shells are a poor description. Most metals' empty p shells aren't projected on, so their neighbours' counts and shares take in part of that weight."]}, "run_times": {"this_property": ["Our DFT code, r²SCAN single point with density of states, 2 runs (11 atoms, 100 k-points, 1,089-point k-mesh for the density of states): 13 to 38 s each on 16 vCPUs.", "Of these, the runs added for the analysis of the shells (methods run: r²SCAN) used 10 vCPU-minutes.", "Of these, the runs added for the analysis of the band edges (methods run: r²SCAN) used 3.5 vCPU-minutes.", "A calculation may also rest on runs that weren't added for it."]}}